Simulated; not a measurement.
{"formula": "InGaP2", "space_group": "R3m", "property": "core-level binding energy in X-ray photoemission", "of": {"line": "In 3d5/2"}, "method": {"name": "HSE06 without the valence electrons' spin–orbit coupling, with a core electron taken out of one atom in a supercell of 48 atoms, and the valence electrons relaxed (ΔSCF)", "program": "dft", "known_error": "In our tests without moments, this calculation in HSE06 put 15 measured lines of elements past Ti too low by 0.4 to 2.8 eV, so only differences between one element's crystals should be set against measurements."}, "notes": ["The hole leaves the supercell charged. The DFT code adds 0.21 eV for its periodic images, with the electrons' permittivity of 9.7 to 9.8 that it gives in r²SCAN.", "Counted from the valence band's top, an energy tells as much of that top as of the atom's charge, and a spectrum that is counted from the Fermi level would lie higher.", "The energies are the calculation's own, with no measured line to set their scale. In the supercell, the DFT code's search for a lower state of the electrons was off. Satellites, vibrations and surfaces are left out."], "caution": "The crystal's structure or ground state is in some doubt; see the notes after the results.", "values": {"binding_energy_from_the_valence_band_top_eV": 441.13, "counted_from": "the valence band's top"}, "structure": {"cell": {"a": 4.014, "c": 19.761}, "sites": [["In", "3a", 0, 0, 0], ["Ga", "3a", 0, 0, 0.4997], ["P", "3a", 0, 0, 0.1293], ["P", "3a", 0, 0, 0.6187]], "relaxed_in": "r²SCAN", "starting_structure": "a calculated one from the Materials Project"}, "ground_state": {"method": "r²SCAN", "program": "dft", "energy_above_hull_meV_per_atom": 42, "magnetic_order": "none"}, "notes_on_the_results": {"notes": ["The same calculation in plain r²SCAN gives 443.75 eV. Part of that difference is the core's own, and alike in all of the element's crystals.", "The remaining notes are on the crystal's structure and ground state.", "Another structure of this formula, one from Alexandria in space group I-42d, lies 30 meV per atom below the crystal.", "At its size, the gap in r²SCAN is typically 20 to 40% too narrow, by our tests, and can be under half the real one."]}, "run_times": {"this_property": ["HSE06 single point (4 atoms, 96 k-points): 15 s on 16 vCPUs (AMD EPYC).", "r²SCAN DFPT permittivity and Born charges with their ground state (4 atoms, 392 k-points, 1,323-point k-mesh for the density and further k-points of its own for the field's response): 27 s on 16 vCPUs (AMD EPYC).", "pydefect, image-charge correction: 2 s on 4 vCPUs (AMD EPYC).", "HSE06 ΔSCF core-level binding energy from a ground state and a spin-polarised core-hole run (48 atoms, 8 k-points): 25 min on 32 vCPUs (Intel Xeon).", "r²SCAN single point (4 atoms, 96 k-points): 6 s on 4 vCPUs (AMD EPYC).", "r²SCAN ΔSCF core-level binding energy from a ground state and a spin-polarised core-hole run (48 atoms, 8 k-points): 75 s on 16 vCPUs (AMD EPYC).", "Together these used 14 vCPU-hours."]}}